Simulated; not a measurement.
{"formula": "Sr2H3B5O11", "space_group": "C2", "property": "band gap under pressure", "method": {"name": "r²SCAN, from cells of slightly less and more volume with the shape and atoms relaxed, at 0 K", "program": "dft", "known_error": "In our tests of r²SCAN on nine mostly stiff crystals without moments, the gap's dE/d ln V was on average 1.0 eV from the measured one and its dE/dP 7 meV per GPa, though a soft crystal's error per GPa can be many times that."}, "notes": ["The remaining notes are on the crystal's structure and ground state.", "The gap in r²SCAN is typically 20 to 30% too narrow, by our tests."], "caution": "Some of these results are doubtful; see the notes after them.", "structure": {"cell": {"a": 10.231, "b": 8.017, "c": 6.384, "beta": 127.71}, "sites": [["Sr", "4c", 0.2033, 0, 0.9139], ["H", "2a", 0, 0.7256, 0], ["H", "4c", -0.0151, 0.6922, 0.7147], ["B", "2b", 0, 0.3839, 0.5], ["B", "4c", 0.0736, 0.2167, 0.2546], ["B", "4c", 0.2327, 0.4688, 0.4922], ["O", "2a", 0, 0.1391, 0], ["O", "4c", 0.0527, 0.2915, 0.7358], ["O", "4c", 0.0679, 0.7246, 0.8969], ["O", "4c", 0.1435, 0.4935, 0.5838], ["O", "4c", 0.1455, 0.0754, 0.4518], ["O", "4c", 0.2012, 0.3399, 0.3257]], "relaxed_in": "r²SCAN", "starting_structure": "a measured one from the Crystallography Open Database"}, "values": {"gap_slope_with_pressure_meV_per_GPa": 70.0, "gap_slope_with_log_volume_eV": -6.0, "least_direct_gap_slope_with_log_volume_eV": null, "hydrostatic_bulk_modulus_GPa": 85.8}, "ground_state": {"method": "r²SCAN", "program": "dft", "energy_above_hull_meV_per_atom": 0, "band_gap_eV": 6.18, "magnetic_order": "none"}, "notes_on_the_results": {"notes": ["With 2% less and more volume (steps of 0.02 in ln V), and the shape and atoms relaxed, the pressure changes by +1.80 and −1.63 GPa, which is a bulk modulus of 85.8 GPa. Each 1% of volume changes a by 0.35%, b by 0.23% and c by 0.33%, and the angles too.", "The r²SCAN gap changes by +117 meV when squeezed and by −123 meV when stretched, so dE/d ln V is −6.00 eV and dE/dP is 70.0 meV per GPa.", "The least direct gap changes by +63 meV when squeezed and by −95 meV when stretched. Those make no single slope. The squeezed side alone gives a dE/d ln V of −3.16 eV and the stretched side −4.74, and neither counts as a result.", "Its elastic constants didn't settle whether the structure is mechanically stable, and these results are for it with its symmetry kept."]}, "run_times": {"this_property": ["r²SCAN relaxation in a fixed cell, 7 runs (21 atoms, 192 k-points): from 11 s (4 steps) to 26 s (5 steps) on 16 vCPUs, summing to 2.1 min.", "r²SCAN single point with band energies, 3 runs (21 atoms, 45 k-points, bands at 61 k-points): 6 to 12 s each on 16 vCPUs, summing to 29 s.", "Together these used 42 vCPU-minutes."]}}